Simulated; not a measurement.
{"formula": "Y2Mg3Au2", "space_group": "C2/m", "property": "Mössbauer parameters", "of": {"nucleus": "197Au"}, "method": {"name": "r²SCAN", "program": "dft", "known_error": "Those of linear gold(I) were 11 to 38% too small, and those of square-planar gold(III) up to 1.9 mm/s off, most of all where the measured one is near zero."}, "notes": ["Spin–orbit coupling is left out, which can move the gradients at and beside Au. In our tests it moved some heavy elements' by next to nothing, and Bi's in Bi₂Se₃ by over half.", "The line was fitted to shifts from −1.47 to +2.45 mm/s, so one outside that range may be further off."], "values": {"sites": {"Au": {"isomer_shift_mm_per_s": null, "quadrupole_splitting_mm_per_s": -1.41, "Vzz_1e21_V_per_m2": -12.9, "asymmetry": 0.46, "Vzz_axis": "along b"}}}, "structure": {"cell": {"a": 10.082, "b": 4.558, "c": 7.399, "beta": 110.99}, "sites": [["Y", "4i", 0.3629, 0, 0.2111], ["Mg", "2a", 0, 0, 0], ["Mg", "4i", 0.1315, 0, 0.4365], ["Au", "4i", 0.3396, 0, 0.7927]], "relaxed_in": "r²SCAN", "starting_structure": "a calculated one from the Alexandria database"}, "ground_state": {"method": "r²SCAN", "program": "dft", "energy_above_hull_meV_per_atom": 22, "magnetic_order": "none"}, "notes_on_the_results": {"notes": ["The parameters are for atoms at rest. Velocities are for the γ ray of 77.3 keV. The splitting has the sign of eQVzz, for the ground level's tabulated quadrupole moment Q of +547 mb (Stone, IAEA, INDC(NDS)-0833, 2021).", "At Au the isomer shift comes out as +6.09 mm/s.", "By Löwdin's projections in the DFT code, Au's d orbitals hold 9.67 electrons, and dxy + dx²−y² − (dxz + dyz)/2 − dz² is 0.00, with z along the axis of Vzz. These counts move charge from anions to cations, so they compare only between sites with like neighbours, and to about 0.03 electron. A positive imbalance makes Vzz more positive, but uneven p orbitals, which aren't counted, often outweigh it.", "The isomer shift is against a source in Pt, from the density at the nucleus by a straight line that is fitted to the measured shifts of 12 sites. It misses those by nearly a fifth of their range, so the shift isn't given as a value."]}, "run_times": {"this_property": ["r²SCAN single point with electric field gradients (7 atoms, 2,700 k-points): 76 s on 16 vCPUs (Intel Xeon).", "r²SCAN single point with electric field gradients on a coarser k-mesh as a check (7 atoms, 1,280 k-points): 2.4 min on 4 vCPUs (Intel Xeon).", "r²SCAN single point (7 atoms, 576 k-points): 10 s on 16 vCPUs (AMD EPYC).", "Together these used 33 vCPU-minutes."]}}